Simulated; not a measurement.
{"formula": "Na3MoO4Cl", "space_group": "P4/nmm", "property": "an insulator's quasiparticle gap, with spin–orbit coupling", "method": {"name": "G₀W₀ with spin–orbit coupling, starting from the crystal as relaxed in r²SCAN", "program": "dft", "run_in": "G₀W₀ with spin–orbit coupling", "as_run": ["G₀W₀ from r²SCAN, by the DFT code, on the structure that r²SCAN relaxed in the DFT code, with the screening's full dependence on frequency and without phonons. Each band edge is then moved as spin–orbit coupling moves it in r²SCAN."], "by_quantity": ["band gap, least direct gap: G₀W₀ from r²SCAN, plus r²SCAN's shift by spin–orbit coupling"], "in_general": "One step of many-body perturbation theory corrects the band edges, usually r²SCAN's. With elements beyond Ni, each then moves as spin–orbit coupling moves it in r²SCAN. Excitons and phonons are left out. On 23 heavy-atom crystals it missed measured gaps by 0.2 eV on average and 0.9 at worst, mostly too wide. Beyond those, CsF's was 0.8 too narrow. Copper's filled d levels make gaps about 1 eV too narrow, probably partly because our basis is incomplete. The DFT code calculates the quasiparticle levels, and r²SCAN's with and without the coupling. Our own scripts extrapolate the first in plane waves and k-points, interpolate them onto the crystal's denser bands, and add the coupling's effect.", "caveats": ["Leaving out phonons usually makes such a gap too wide, but G₀W₀ itself can fall short here, and the two errors then partly cancel: against measured gaps with the phonons' narrowing removed, G₀W₀ from r²SCAN was 0.3 eV too narrow in MgO and 0.9 in LiF.", "No parameter was fitted to measurement, but r²SCAN is G₀W₀'s usual start here because it came nearest to measured gaps in tests, which may have included this crystal."]}, "notes": ["G₀W₀ from r²SCAN, by the DFT code, on the structure that r²SCAN relaxed in the DFT code, with the screening's full dependence on frequency and without phonons. Each band edge is then moved as spin–orbit coupling moves it in r²SCAN.", "Leaving out phonons usually makes such a gap too wide, but G₀W₀ itself can fall short here, and the two errors then partly cancel: against measured gaps with the phonons' narrowing removed, G₀W₀ from r²SCAN was 0.3 eV too narrow in MgO and 0.9 in LiF."], "values": {"band_gap_by_G₀W₀_plus_r²SCAN's_shift_by_spin–orbit_coupling_in_eV": 7.57, "least_direct_gap_by_G₀W₀_plus_r²SCAN's_shift_by_spin–orbit_coupling_in_eV": 7.59, "excess_of_the_least_direct_gap_over_the_band_gap_by_G₀W₀_plus_r²SCAN's_shift_by_spin–orbit_coupling_in_eV": 0.02}, "structure": {"origin_choice": 2, "cell": {"a": 7.456, "c": 5.304}, "sites": [["Na", "2c", 0.25, 0.25, 0.3566], ["Na", "4d", 0, 0, 0], ["Mo", "2b", 0.75, 0.25, 0.5], ["O", "8i", 0.25, 0.5602, 0.299], ["Cl", "2c", 0.25, 0.25, 0.8415]], "relaxed_in": "r²SCAN", "starting_structure": "a measured one from the Crystallography Open Database"}, "notes_on_the_results": {"notes": ["Band gap in G₀W₀, with spin–orbit coupling: 7.57 eV, indirect, from A to Γ. The least direct gap is 7.59 eV, at Γ. Other k-points, in another valley or along a flat band, lie so near an edge in energy that whether the gap is direct is too close to tell. Taken at face value, the valence band is 0.01 eV lower at Z than at A. Without the coupling the band gap is 7.57 eV. The steps and the error that follow are of that gap.", "In r²SCAN, G₀W₀'s two edge states lie 4.88 eV apart. That is 0.08 eV more than r²SCAN's gap, so they aren't both r²SCAN's own band edges. With bare exact exchange in place of r²SCAN's exchange and correlation they would lie 15.1 eV apart, so screening takes back 7.5 eV. The quasiparticles' weights Z are 0.76 at the top and 0.82 at the bottom.", "Convergence: 16 k-points, with the screening and the empty bands cut off at 100 eV, give an unconverged 7.43 eV. Extrapolating the mesh, from 8 and 16 points, changes that by 0.00 eV. Extrapolating the basis, by runs with harder PAW files and cutoffs of up to 260 eV on a coarser mesh, and by a remainder that is fitted to higher cutoffs in small cells, changes it by +0.14 eV. The numerical error is about ±0.06 eV, mostly from the basis."], "on_the_method": {"caveats": ["The numerical error is about ±0.06 eV, mostly from the basis."], "uncertainty_of_the_calculation": {"band gap": "0.06 eV"}}}, "run_times": {"this_calculation": ["G₀W₀@r²SCAN quasiparticle energies with their ground state, 5 runs (18 atoms): from 10 s (2 k-points, 742 bands, 100 eV screening cutoff) to 48 s (16 k-points, 742 bands, 100 eV screening cutoff) on 4 vCPUs (AMD EPYC), summing to 2.4 min.", "G₀W₀@r²SCAN quasiparticle energies with their ground state (18 atoms, 2 k-points, 2,879 bands, 260 eV screening cutoff): 48 s on 16 vCPUs (Intel Xeon).", "r²SCAN single point with band energies (18 atoms, 45 k-points, bands at 2 k-points): 6 s on 4 vCPUs (AMD EPYC).", "r²SCAN+SOC single point with band energies (18 atoms, 45 k-points, with a search for the band edges over many further k-points): 14 s on 16 vCPUs (Intel Xeon).", "Together these used 26 vCPU-minutes."]}}